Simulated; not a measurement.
{"formula": "MnGeAs2", "space_group": "I-42d", "property": "relaxed structure and ground state", "method": {"name": "optB88-vdW", "program": "VASP 6.6.1", "in_general": "The crystal is relaxed with density functional theory in VASP, a plane-wave PAW code, using optB88-vdW, a nonlocal van der Waals functional, with spin. DFT starts from a learned potential's guess (PET-MAD or PET-OMat) where that lies near the starting structure, and from the starting structure too where the guess goes far. A few collinear magnetic orders are tried wherever a moment survives, and the relaxation keeps the starting symmetry unless such an order lowers it. All this is at 0 K, for perfectly ordered crystals, without zero-point energy, spin–orbit coupling or a Hubbard U. VASP gives the energies, forces and stresses, and our own optimiser moves the atoms and the cell, with the stress corrected for the finite cutoff.", "caveats": ["This functional's exchange is a GGA's, which makes a magnetic insulator's gap far too narrow, or closes it. In our test rev-vdW-DF2 gave NiCl₂ 1.0 eV, where HSE06 gave 4.2."]}, "notes": ["This functional's exchange is a GGA's, which makes a magnetic insulator's gap far too narrow, or closes it. In our test rev-vdW-DF2 gave NiCl₂ 1.0 eV, where HSE06 gave 4.2."], "structure": {"cell": {"a": 5.812, "c": 11.125}, "sites": [["Mn", "4a", 0, 0, 0], ["Ge", "4b", 0, 0, 0.5], ["As", "8d", 0.2506, 0.25, 0.125]], "relaxed_in": "optB88-vdW", "starting_structure": "a calculated one from the Alexandria database", "before_relaxation": {"space_group": "I-42d", "cell": {"a": 5.791, "c": 11.388}, "sites": [["Mn", "4a", 0, 0, 0], ["Ge", "4b", 0, 0, 0.5], ["As", "8d", 0.2445, 0.25, 0.125]]}}, "values": {"volume_Å3_per_atom": 23.49, "density_g_per_cm3": 4.9, "formation_energy_eV_per_atom": 0.01, "band_gap_eV": 0.5, "least_direct_gap_eV": 0.68, "magnetic_order": "antiferromagnetic", "net_spin_moment_μB_per_formula_unit": 0.0, "largest_atomic_spin_moment_μB": 3.69}, "notes_on_the_results": {"notes": ["Relaxed MnGeAs₂: space group I-42d, 8 atoms in the primitive cell, 23.49 Å³ per atom, 4.90 g/cm³", "Neighbours: Mn has 4 As at 2.48 Å [MnAs₄ tetrahedron]. Ge has 4 As at 2.48 Å [GeAs₄ tetrahedron]. As has 2 Ge at 2.48 Å and 2 Mn at 2.48 Å.", "Formation energy: 0.010 eV per atom, from antiferromagnetic γ-Mn (space group I4/mmm, not its usual form), Ge (space group Fd-3m) and grey As (space group R-3m).", "Magnetism: antiferromagnetic, with no net moment. Spins are opposed in all of the Mn–Mn pairs at 4.02 Å and in none at 5.81 Å. The spins form alternating (001) layers, 2.8 Å apart. The moments within atomic spheres, whose radii are about 0.4 of each atom's shortest bond and so grow with it, are Mn ±3.69 μB.", "This is the lowest state found from six collinear starts. On the structure relaxed from parallel spins, rougher runs with fewer k-points give the states these energies in meV per Mn, by the share of Mn–Mn pairs that are opposed: this order (all at 4.05 Å and none at 5.77 Å), −120; 3/4 at 4.05 Å and half at 5.77 Å, −92; half at 4.05 Å and none at 5.77 Å, −42; half at 4.05 Å and all at 5.77 Å, −35; parallel, 0. With each relaxed and with the full k-points, this state lies 154 meV per Mn below parallel spins. The list leaves out further states, from −32 up. In the list, the states at −92, −42, −35 and 0 are metals.", "Band gap (optB88-vdW): 0.50 eV, indirect, from Γ to the zone-boundary point k = (0, 0, 1). The least direct gap is 0.68 eV, at a point near k = (0, 0, 0.29). Here k is in the reciprocal axes of the conventional cell."]}, "run_times": {"this_calculation": ["The learned potential PET-OMat, first guess at the structure, which DFT may not use (8 atoms): 14 s on 4 vCPUs (AMD EPYC).", "VASP, optB88-vdW single point, 6 runs (8 atoms, spin-polarised): from 94 s (147 k-points, light settings) to 2.6 min (5×5×5 k-mesh) on 16 vCPUs, summing to 12 min.", "VASP, optB88-vdW single point, 4 runs (16 atoms, 64 k-points, spin-polarised, light settings): 2.9 to 5.1 min each on 32 vCPUs, summing to 17 min.", "The learned potential PET-OMat, finite-difference Hessian to precondition DFT's relaxation, 3 runs (8 atoms): 8 to 9 s each on 4 vCPUs (AMD EPYC), summing to 26 s.", "VASP, optB88-vdW relaxation, 3 runs (8 atoms, spin-polarised): from 5.7 min (75 k-points, 5 steps) to 14 min (5×5×5 k-mesh, 5 steps) on 16 vCPUs, summing to 28 min.", "VASP, optB88-vdW single point with band energies (8 atoms, 5×5×5 k-mesh, bands at 123 k-points, spin-polarised): 9.2 min on 16 vCPUs (AMD EPYC).", "Together these used 22 vCPU-hours."]}}